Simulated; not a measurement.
{"formula": "RbHgCl3", "space_group": "C2/m", "property": "band gap", "method": {"name": "HSE06, without phonons or spin–orbit coupling, but for the values that name the coupling", "program": "dft"}, "notes": ["The change that spin–orbit coupling makes to the gap is from HSE06 made self-consistent with it."], "caution": "The crystal's structure or ground state is in some doubt; see the notes after the results.", "values": {"band_gap_eV": 4.05, "gap_type": "direct", "valence_top_at": "Γ", "conduction_bottom_at": "Γ", "least_direct_gap_eV": 4.05, "band_gap_with_spin_orbit_eV": 4.03, "least_direct_gap_with_spin_orbit_eV": 4.03}, "structure": {"cell": {"a": 13.441, "b": 9.966, "c": 4.541, "beta": 92.19}, "sites": [["Rb", "4i", 0.2244, 0, 0.2305], ["Hg", "4g", 0, 0.3032, 0], ["Cl", "4i", 0.3965, 0, 0.7455], ["Cl", "8j", 0.1322, 0.2061, 0.7184]], "relaxed_in": "r²SCAN+rVV10", "starting_structure": "a calculated one from the Alexandria database"}, "ground_state": {"method": "r²SCAN+rVV10", "program": "dft", "energy_above_hull_meV_per_atom": 43, "band_gap_eV": 3.14, "band_gap_with_spin_orbit_eV": 3.11, "magnetic_order": "none"}, "notes_on_the_results": {"notes": ["The remaining notes are on the crystal's structure and ground state.", "The crystal lies 43 meV per atom above another structure of this formula, one built by analogy with a form of RbCdCl₃, in space group Pnma."], "on_the_method": {"known_error": "In our tests on ten ionic halides to which it gave 4 to 6 eV, HSE06 was 1.1 to 2.6 eV narrower than the measured band gap."}}, "run_times": {"this_property": ["HSE06 single point, 2 runs (10 atoms): 6 s (12 k-points) and 13 s (16 k-points) on 16 vCPUs.", "HSE06+SOC single point (10 atoms, 12 k-points): 44 s on 16 vCPUs (Intel Xeon).", "Together these used 17 vCPU-minutes."]}}